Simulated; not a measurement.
{"formula": "AgOs2F12", "space_group": "P-1", "property": "Mössbauer parameters", "of": {"nucleus": "189Os"}, "method": {"name": "r²SCAN+rVV10", "program": "dft", "known_error": "These runs use the DFT code's usual PAW data, as the ground state did."}, "notes": ["The parameters are for atoms at rest. Velocities are for the γ ray of 36.2 keV. The coupling is eQVzz, for the ground level's tabulated quadrupole moment Q of +860 mb (Stone, IAEA, INDC(NDS)-0833, 2021).", "The hyperfine field rests on the calculated magnetic order, leaves out its orbital and dipolar parts, which can be as large, and isn't given as a value. It has hardly been tested at this nucleus, and may be several times off.", "The isomer shift is against a source of ¹⁸⁹Ir, from the density at the nucleus by a straight line that is fitted to the measured shifts of 5 sites. So few sites, none of them in an alloy, make the known error itself unsure, and three of them are complex ions, which we calculated in salts of our own choice. We haven't compared this nucleus's calculated couplings with measured ones.", "Spin–orbit coupling is left out, which can move the gradients at and beside Os. In our tests it moved some heavy elements' by next to nothing, and Bi's in Bi₂Se₃ by over half.", "The gradients are those of the magnetic state, whose order, uneven filling of the orbitals or slight distortion can give a site a gradient or an asymmetry that the structure's symmetry forbids.", "The gradient at Os depends on how its open d shell is filled, which spin–orbit coupling, left out here, can change. In our tests on four salts of Fe with nearly degenerate d orbitals, the splittings were mostly 1.6 to 3 times too large.", "The remaining notes are on the crystal's structure and ground state.", "Without a U, r²SCAN+rVV10 can turn an insulating oxide or halide with moments into a metal.", "The magnetic orders were compared without spin–orbit coupling, which is strong on Os, and can change which is lowest.", "r²SCAN+rVV10 can give a metal moments that are too large, or that the real one lacks, and can choose the wrong order."], "caution": "The crystal's structure or ground state is in some doubt; see the notes after the results.", "values": {"sites": {"Os": {"isomer_shift_mm_per_s": -0.05, "quadrupole_coupling_mm_per_s": -4.56, "Vzz_1e21_V_per_m2": -6.4, "asymmetry": 0.76, "Vzz_axis": "at 68° to its shortest bond (to F)", "contact_hyperfine_field_T": null}}}, "structure": {"cell": {"a": 4.98, "b": 5.443, "c": 8.67, "alpha": 75.9, "beta": 89.96, "gamma": 65.58}, "sites": [["Ag", "1a", 0, 0, 0], ["Os", "2i", 0.2499, 0.5209, 0.7335], ["F", "2i", 0.1542, 0.2598, 0.2816], ["F", "2i", 0.1961, 0.2878, 0.6267], ["F", "2i", 0.2283, 0.2862, 0.9333], ["F", "2i", 0.2909, 0.7506, 0.5497], ["F", "2i", 0.3173, 0.7422, 0.8556], ["F", "2i", 0.3358, 0.7028, 0.2359]], "relaxed_in": "r²SCAN+rVV10", "starting_structure": "a guess, made by putting other elements into another crystal's structure, and relaxing or resizing it with learned potentials"}, "ground_state": {"method": "r²SCAN+rVV10", "program": "dft", "energy_above_hull_meV_per_atom": 0, "magnetic_order": "ferrimagnetic", "kind_of_order_is_decided_in_this_method": false}, "notes_on_the_results": {"notes": ["At Os the calculation gives a contact hyperfine field of −122.1 T, counted as positive along the crystal's net spin moment.", "By Löwdin's projections in the DFT code, Os's d orbitals hold 5.31 electrons, and dxy + dx²−y² − (dxz + dyz)/2 − dz² is −0.04, with z along the axis of Vzz. These counts move charge from anions to cations, so they compare only between sites with like neighbours, and to about 0.03 electron. A positive imbalance makes Vzz more positive, but uneven p orbitals, which aren't counted, often outweigh it.", "The remaining notes are on the crystal's structure and ground state.", "The magnetic order is undecided, since the lowest states are too close to rank with confidence.", "The gap depends on the order: in r²SCAN+rVV10 and on the same k-points, another state, with opposed spins and no net moment, has a gap of 0.20 eV.", "The ground state's Fermi level lies about 0.2 eV below a gap of about 1.4 eV, with 1 hole between them for every 15 atoms."]}, "run_times": {"this_property": ["r²SCAN+rVV10 single point with electric field gradients (15 atoms, 924 k-points, spin-polarised): 2.8 min on 16 vCPUs (Intel Xeon).", "r²SCAN+rVV10 single point with electric field gradients on a coarser k-mesh as a check (15 atoms, 450 k-points, spin-polarised): 78 s on 16 vCPUs (Intel Xeon).", "r²SCAN+rVV10 single point (15 atoms, 600 k-points, spin-polarised): 1.8 min on 16 vCPUs (AMD EPYC).", "Together these used 94 vCPU-minutes."]}}